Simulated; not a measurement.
{"formula": "ZrAs2O7", "space_group": "C2/c", "property": "lattice thermal conductivity", "of": {"temperature_K": 600}, "method": {"name": "the phonons' Boltzmann equation with three-phonon, four-phonon and isotope scattering, and wave-like tunnelling between branches, on forces from r²SCAN", "program": "The DFT code, phono3py 4.13 and FourPhonon 1.3, with our own scripts for the force constants", "known_error": "In our test of r²SCAN near 300 K on 7 crystals with such strongly damped phonons, it was typically a factor of 1.4 from the measured value, and mostly too low."}, "notes": ["The crystal is taken as perfectly ordered, and any mixing of its elements on one kind of site, as in a solid solution, would usually lower the conductivity, and greatly if their masses differ widely.", "The conductivity is a mean over directions, for the perfect lattice as it is at 0 K, whether or not that survives to this temperature.", "The force constants were fitted to the forces in 70 randomly displaced supercells, with Born charges found by perturbation theory with r²SCAN.", "The strongest bonds set the cubic forces' share, which says little of a loosely held atom.", "The carriers' medians are weighted by the heat that each mode carries, and that of the free path needn't be the product of the other two. These medians follow whichever modes still carry the heat, so more scattering can raise them.", "Branches are counted from the lowest at each wavevector.", "The phonons' mesh has 350 wavevectors, and a listed mode's share of the heat is that of all its equivalent wavevectors together. The modes nearest Γ also stand for the longer waves that the mesh misses, so their shares, and those of the lowest frequencies, depend on the mesh. The four-phonon rates are sampled at random, so the lifetime and share of a mode that is scattered mostly that way can be far off.", "Tunnelling between branches is in the conductivity, and is left out of the shares of the heat and of the medians.", "An element's sites are numbered in the order in which the structure lists them.", "Wavevectors q are in the reciprocal axes of the conventional cell.", "The remaining notes are on the crystal's structure and ground state.", "The gap in r²SCAN is typically 20 to 30% too narrow, by our tests."], "caution": "Some of these results are doubtful; see the notes after them.", "structure": {"cell": {"a": 7.156, "b": 8.314, "c": 9.847, "beta": 103.07}, "sites": [["Zr", "4a", 0, 0, 0], ["As", "8f", 0.1892, 0.3633, 0.2017], ["O", "4e", 0, 0.4651, 0.25], ["O", "8f", 0.1042, 0.1884, 0.1319], ["O", "8f", 0.1446, 0.1599, 0.6508], ["O", "8f", 0.2411, 0.0184, 0.9135]], "relaxed_in": "r²SCAN", "starting_structure": "a guess, made by putting other elements into another crystal's structure, and relaxing or resizing it with learned potentials"}, "values": {"conductivity_W_per_m_K": 2.5, "conductivity_by_axis_W_per_m_K": {"a": 2.7, "b": 2.0, "c": 2.9}, "principal_conductivities_W_per_m_K": [2.0, 2.3, 3.1], "isotopically_pure_conductivity_W_per_m_K": 2.5, "conductivity_in_100_nm_grains_W_per_m_K": 2.1, "conductivity_by_axis_within_one_100_nm_grain_W_per_m_K": {"a": 2.4, "b": 1.7, "c": 2.4}, "frequency_below_which_heat_is_carried_in_100_nm_grains_cm-1": {"50%": 64, "90%": 303}, "percent_of_heat_by_the_lowest_three_branches_in_100_nm_grains": 60, "lattice_thermal_diffusivity_mm2_per_s": 0.95, "isochoric_heat_capacity_MJ_per_m3_K": 2.6, "heat_carriers": {"median_free_path_nm": 14, "median_speed_km_per_s": 2.7, "median_lifetime_ps": 4.6, "percent_of_heat_capacity_that_carries_half_the_heat": 0.71}, "frequency_below_which_heat_is_carried_cm-1": {"50%": 55, "90%": 253}, "percent_of_heat_by_frequency_cm-1": {"0 to 50": 45, "50 to 100": 29, "100 to 150": 8, "150 to 200": 5, "200 to 250": 2, "250 to 300": 2, "300 to 350": 5, "over 350": 4}, "percent_of_heat_by_branch": {"1": 25, "2": 26, "3": 17, "4": 4, "5": 2, "6": 3, "7 to 60": 24}, "modes_that_carry_the_most_heat": [{"branch": 3, "at": "q = (1/7, 0, 0)", "equivalent_wavevectors": 2, "frequency_cm-1": 38, "speed_km_per_s": 6.4, "lifetime_ps": 12, "percent_of_heat": 3.6}, {"branch": 1, "at": "q = (1/7, 1/5, 0)", "equivalent_wavevectors": 4, "frequency_cm-1": 28, "speed_km_per_s": 3.1, "lifetime_ps": 24, "percent_of_heat": 3.4}, {"branch": 3, "at": "q = (0, 0, 1/5)", "equivalent_wavevectors": 2, "frequency_cm-1": 42, "speed_km_per_s": 5.8, "lifetime_ps": 11, "percent_of_heat": 2.8}, {"branch": 2, "at": "q = (0, 1/5, 1/5)", "equivalent_wavevectors": 4, "frequency_cm-1": 36, "speed_km_per_s": 4.0, "lifetime_ps": 11, "percent_of_heat": 2.5}, {"branch": 2, "at": "q = (1/7, 1/5, 0)", "equivalent_wavevectors": 4, "frequency_cm-1": 39, "speed_km_per_s": 3.9, "lifetime_ps": 9.9, "percent_of_heat": 2.2}, {"branch": 1, "at": "q = (0, 1/5, 1/5)", "equivalent_wavevectors": 4, "frequency_cm-1": 28, "speed_km_per_s": 2.7, "lifetime_ps": 19, "percent_of_heat": 2.1}, {"branch": 2, "at": "q = (1/7, 0, 0)", "equivalent_wavevectors": 2, "frequency_cm-1": 26, "speed_km_per_s": 4.3, "lifetime_ps": 15, "percent_of_heat": 2.0}, {"branch": 2, "at": "q = (0, 0, 1/5)", "equivalent_wavevectors": 2, "frequency_cm-1": 27, "speed_km_per_s": 4.4, "lifetime_ps": 14, "percent_of_heat": 1.9}], "heat_capacity_weighted_anharmonic_linewidth_percent_of_frequency": 4.3, "cubic_forces_at_classical_thermal_displacements_percent_of_harmonic": 21, "four_phonon_percent_of_heat_carrying_phonons_scattering": 25, "tunnelling_percent_of_conductivity": 24}, "ground_state": {"method": "r²SCAN", "program": "dft", "energy_above_hull_meV_per_atom": 0, "magnetic_order": "none"}, "notes_on_the_results": {"notes": ["The direction of the lowest principal value lies along b.", "The conductivity would be 30% higher without four-phonon scattering, and unchanged in the relaxation-time approximation.", "Our own correction for the longest sound waves, which phono3py's mesh samples poorly, gives 11% of the conductivity.", "The grains' walls are taken to scatter every phonon. The conductivity in grains includes 0.59 W/(m K) of tunnelling, which was calculated again with the walls' scattering added to the modes' widths. The values by axis within one grain include tunnelling.", "Tunnelling isn't calculated again for the mean values without four-phonon scattering and with one isotope of each element, but is held at 0.59 W/(m K).", "By the fitted force constants, the lowest optical mode at Γ is 70 cm⁻¹, with 51% of its kinetic energy on As and 49% on O (16% on O3 and 15% on O2); and the lowest mode of the waves that double the cell, at q = (1/2, 1/2, 0), is 49 cm⁻¹, with 36% of its kinetic energy on Zr, 33% on As and 31% on O (11% on O2). A mode can be low because its atoms are heavy, so these shares needn't show which atom is held most loosely.", "At 600 K its phonons are strongly damped. Heat then also shifts their frequencies, which is left out, and can change the value by a third or more.", "A separate calculation of its harmonic spectrum, by frozen waves, found no imaginary mode at its own wavevectors."]}, "run_times": {"this_property": ["Drawing of randomly displaced supercells: 2 s on 4 vCPUs (AMD EPYC).", "r²SCAN single point, 64 runs: from 6 s (80 atoms, 4 k-points) to 67 s (100 atoms, 4 k-points) on 16 vCPUs, summing to 21 min.", "r²SCAN single point, 10 runs: from 10 s to 23 s (both of those: 60 atoms, 4 k-points) on 4 vCPUs (AMD EPYC), summing to 2.7 min.", "r²SCAN DFPT permittivity and Born charges with their ground state (20 atoms, 45 k-points, further k-points of its own for the field's response): 11 s on 16 vCPUs (AMD EPYC).", "phono3py and FourPhonon, phonon Boltzmann transport with three-phonon scattering and randomly sampled four-phonon processes, after a fit of force constants to given forces (20 atoms, 350 three-phonon q-points): 6.1 min on 16 vCPUs (Intel Xeon).", "Together these used 7.4 vCPU-hours."]}}